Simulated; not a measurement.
{"formula": "Cs2KSbBr6", "space_group": "P2_1/c", "property": "electric field gradients and quadrupole couplings", "method": {"name": "r²SCAN+rVV10", "program": "dft", "known_error": "In our tests on 74 crystals, 83 quadrupole couplings of various elements lay typically 10% from the measured ones, and within 25% four times in five, though small ones can be far off."}, "notes": ["The gradients are for atoms at rest. Vzz is the tensor's principal value of largest size. A coupling is the size of eQVzz/h, for the isotope's tabulated quadrupole moment Q (Stone, IAEA, INDC(NDS)-0833, 2021). A site's number counts its element's sites in the structure's order.", "Spin–orbit coupling is left out, which can move the gradients at and beside Sb. In our tests it moved some heavy elements' by next to nothing, and Bi's in Bi₂Se₃ by over half.", "The remaining notes are on the crystal's structure and ground state.", "The gap of a halide in r²SCAN+rVV10 is typically 25 to 35% too narrow, by our tests.", "With spin–orbit coupling a gap in r²SCAN+rVV10 is usually too narrow, so it needn't be nearer the real one than the gap without."], "caution": "Some of these results are doubtful; see the notes after them.", "structure": {"cell": {"a": 7.868, "b": 8.434, "c": 14.125, "beta": 124.04}, "sites": [["Cs", "4e", 0.2781, 0.0713, 0.7521], ["K", "2a", 0, 0, 0], ["Sb", "2d", 0.5, 0, 0.5], ["Br", "4e", 0.1981, 0.0052, 0.2647], ["Br", "4e", 0.237, 0.6777, 0.0342], ["Br", "4e", 0.3569, 0.2144, 0.0332]], "relaxed_in": "r²SCAN+rVV10", "starting_structure": "a calculated one from the Alexandria database"}, "values": {"sites": {"Cs": {"Vzz_1e21_V_per_m2": -2.57, "asymmetry": 0.94, "isotope": "133Cs", "quadrupole_coupling_size_MHz": 0.213, "highest_NQR_line_MHz": 0.041}, "K": {"Vzz_1e21_V_per_m2": -0.43, "asymmetry": 0.47, "isotope": "39K", "quadrupole_coupling_size_MHz": 0.62, "highest_NQR_line_MHz": 0.321}, "Sb": {"Vzz_1e21_V_per_m2": -0.8, "asymmetry": 0.5, "isotope": "121Sb", "quadrupole_coupling_size_MHz": 10.5, "highest_NQR_line_MHz": 3.02}, "Br1": {"Vzz_1e21_V_per_m2": 23.1, "asymmetry": 0.09, "Vzz_axis": "towards a neighbouring Sb", "isotope": "79Br", "quadrupole_coupling_size_MHz": 172, "highest_NQR_line_MHz": 86.3}, "Br2": {"Vzz_1e21_V_per_m2": 23.0, "asymmetry": 0.09, "Vzz_axis": "towards a neighbouring Sb", "isotope": "79Br", "quadrupole_coupling_size_MHz": 172, "highest_NQR_line_MHz": 86.1}, "Br3": {"Vzz_1e21_V_per_m2": 23.6, "asymmetry": 0.13, "Vzz_axis": "towards a neighbouring Sb", "isotope": "79Br", "quadrupole_coupling_size_MHz": 176, "highest_NQR_line_MHz": 88.3}}}, "ground_state": {"method": "r²SCAN+rVV10", "program": "dft", "energy_above_hull_meV_per_atom": 26, "magnetic_order": "none"}, "notes_on_the_results": {"notes": ["By Löwdin's projections, Br1's p orbital along the axis of Vzz holds 1.67 electrons, and the two across it 1.89 each on average; Br2's p orbital along the axis of Vzz holds 1.67 electrons, and the two across it 1.89 each on average; Br3's p orbital along the axis of Vzz holds 1.67 electrons, and the two across it 1.89 each on average. These counts move charge from anions to cations, so they compare only between sites with like neighbours, and to about 0.03 electron. In our tests such counts followed large changes of a gradient, but not always those of about 10%.", "Where the asymmetry is near 1, Vzz's sign and axis say little."]}, "run_times": {"this_property": ["r²SCAN+rVV10 single point with electric field gradients (20 atoms, 60 k-points): 20 s on 16 vCPUs (Intel Xeon).", "r²SCAN+rVV10 single point (20 atoms, 60 k-points): 31 s on 16 vCPUs (Intel Xeon).", "Together these used 14 vCPU-minutes."]}}